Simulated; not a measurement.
{"material": "amorphous Ge₂₀Ag₆Te₇₄", "family": "selector and phase-change alloys", "design": {"base": "Te", "second": "Ag", "second_percent": 6, "third": "Ge", "third_percent": 20, "fourth": null, "fourth_percent": 0}, "nominal_atomic_percent": {"Ag": 6.0, "Ge": 20.0, "Te": 74.0}, "method": "One cell of this glass, which learned potentials quenched from the melt and DFT then relaxed. One cell's values scatter about the glass's. The melts were cooled under a load, which was chosen to bring six trial glasses near their measured densities. So fast a quench leaves more disorder than a real glass has, and the composition may really crystallise or unmix. VASP then calculated the cells in r²SCAN+rVV10 at one k-point, without spin. A cell counts as relaxed if no force is over 0.15 eV/Å. A learned potential proposes how the ions follow a strain or a field, and directions in which it slides are pinned. That can leave one cell's modulus a fifth too high. The moduli are Voigt's averages, an upper bound. Neighbours are counted within 0.4 Å of the sum of their covalent radii but not across four-membered rings, and their means are over the atoms. The mean bond length averages each kind of bond's median. The formation energy is from the elements' crystals and molecules, whose runs had their own cutoff and k-meshes, with no correction. The electrons' responses are plain r²SCAN's. The spectrum is of independent electrons on a finer mesh, with the empty bands raised by HSE06's shift. Tauc's line is fitted where α is 100,000 to 400,000 per cm. The index is at 1550 nm, from that spectrum alone. The index leaves out the defects' absorption, below the Tauc gap or under 0.25 eV in r²SCAN. A nearly gapless cell's index can be a fifth from the others'.", "check_against_measurements": {"summary": "Against measurements on chalcogenide films and glasses, this method's mean error, and its root-mean-square error in a change, were: density 3% low and 4% (32 cases, and 1 with no value); Young's modulus 14% low and 20% (32 cases); index 7% high and 11% (18 cases); dielectric constant κ 4% high and 24% (8 cases, and 2 with no value); Tauc gap 22% low and 29% (27 cases). Over amorphous materials of all sorts, they were 1% high and 2% for 50 bond lengths, and 1% high and 13% for 53 coordination numbers. Between like materials the Tauc gap did no better than predicting no change. There were too few cases to judge dielectric constant κ. No formation energy or thermal conductivity was compared.", "properties": {"density": {"bar": "met", "least_change_taken_as_resolved": "10%"}, "Young's modulus": {"bar": "missed, with an error in a change of 20%, against a bar of 13% and 44% for predicting no change", "least_change_taken_as_resolved": "22%"}, "refractive index": {"bar": "missed, with an error in a change of 11%, against a bar of 3.5% and 22% for predicting no change", "least_change_taken_as_resolved": "13%"}, "mean bond length": {"bar": "missed, with an error in a change of 2.7% among films, against a bar of 2% and 22% for predicting no change", "least_change_taken_as_resolved": "4%"}, "mean coordination number": {"bar": "missed, with an error in a change of 13% (15% among films), against a bar of 10% and 69% for predicting no change", "least_change_taken_as_resolved": "17%"}}, "failed": {"Tauc gap, between like materials": "an error in a change of 29%, against a bar of 9% and 24% for predicting no change"}}, "atoms_in_the_cell": {"Ag": 6, "Ge": 20, "Te": 74}, "density_g_per_cm3": 5.714, "youngs_modulus_gpa": 24.239, "mean_coordination": 2.86, "mean_bond_length_angstrom": 2.748, "formation_energy_ev_per_atom": 0.062, "refractive_index": 4.827, "tauc_gap_ev": 0.592, "bulk_modulus_gpa": 19.356, "shear_modulus_gpa": 9.386, "electronic_dielectric_constant": 19.73, "hse06_gap_between_levels_at_gamma_ev": 0.735, "failures": [], "structure_from_the_learned_potential": {"cubic_cell_side_angstrom": 14.674, "positions_angstrom": {"Ag": [[8.981, 8.738, 1.25], [3.925, 13.964, 10.408], [1.452, 9.644, 13.493], [0.001, 6.963, 5.893], [13.364, 7.759, 2.512], [14.439, 13.405, 1.763]], "Ge": [[10.068, 13.575, 8.391], [5.32, 6.464, 2.772], [13.321, 0.305, 4.786], [13.22, 0.905, 8.353], [12.154, 14.213, 13.864], [0.615, 9.353, 8.255], [12.456, 10.496, 0.073], [7.375, 4.358, 8.797], [6.505, 12.661, 12.977], [3.385, 5.203, 5.479], [7.112, 12.226, 2.07], [5.643, 2.08, 3.432], [10.636, 4.776, 1.965], [14.012, 0.752, 10.724], [3.01, 10.032, 5.502], [3.232, 10.632, 9.8], [2.781, 3.019, 10.559], [1.466, 0.942, 1.487], [5.298, 11.948, 3.669], [9.999, 9.888, 9.31]], "Te": [[7.221, 2.346, 7.116], [4.918, 7.481, 0.058], [1.158, 3.293, 2.681], [14.196, 4.318, 0.722], [3.08, 8.417, 8.401], [0.796, 11.6, 9.614], [14.561, 2.846, 7.162], [2.767, 11.587, 3.055], [7.664, 0.219, 13.587], [6.889, 10.723, 14.671], [12.61, 2.839, 5.072], [7.919, 4.056, 4.801], [4.313, 1.935, 7.717], [4.771, 1.253, 13.701], [4.896, 12.154, 8.5], [8.89, 3.633, 0.106], [2.673, 6.778, 3.553], [9.218, 5.886, 7.65], [1.798, 5.574, 7.47], [14.048, 3.401, 11.153], [8.829, 6.75, 13.779], [12.407, 1.572, 0.787], [14.668, 13.427, 13.65], [0.328, 9.738, 5.683], [10.563, 12.276, 14.612], [3.402, 2.615, 5.011], [3.876, 12.92, 12.96], [14.027, 10.593, 2.215], [11.587, 8.087, 0.329], [11.942, 11.331, 3.969], [2.855, 12.538, 6.608], [2.036, 2.301, 13.154], [2.143, 6.311, 11.702], [0.814, 6.831, 0.972], [5.999, 9.612, 4.517], [8.185, 3.276, 11.017], [13.896, 10.95, 12.593], [8.689, 6.403, 3.071], [10.294, 5.183, 11.099], [11.65, 8.409, 10.812], [5.791, 6.092, 5.712], [4.113, 0.351, 1.776], [1.933, 0.782, 9.214], [12.255, 4.327, 9.209], [11.649, 9.907, 7.219], [5.487, 4.048, 1.636], [8.908, 9.099, 12.184], [3.212, 4.904, 13.826], [5.293, 1.806, 10.713], [8.043, 8.348, 8.03], [13.652, 7.429, 8.944], [6.333, 5.726, 12.985], [11.304, 3.373, 13.3], [2.85, 9.429, 1.232], [11.265, 0.428, 11.55], [13.53, 13.471, 6.886], [8.272, 14.347, 4.861], [9.731, 11.91, 6.326], [10.024, 2.581, 3.449], [6.818, 7.442, 10.581], [5.526, 13.808, 5.468], [12.472, 6.095, 4.511], [10.646, 1.377, 7.969], [5.124, 5.581, 9.162], [14.496, 7.238, 12.986], [7.743, 14.153, 9.418], [7.394, 11.705, 10.711], [10.413, 7.909, 5.031], [11.557, 12.536, 10.268], [8.564, 10.435, 3.398], [11.752, 13.912, 2.963], [8.064, 14.633, 1.964], [1.104, 14.474, 3.998], [3.896, 10.116, 12.249]]}}, "structure_relaxed_by_dft": {"cubic_cell_side_angstrom": 14.97, "positions_angstrom": {"Ag": [[9.376, 8.879, 1.398], [3.818, 14.216, 10.635], [1.608, 9.889, 13.954], [0.066, 7.083, 6.108], [13.506, 7.759, 2.129], [14.852, 13.403, 1.763]], "Ge": [[10.256, 13.898, 8.555], [4.91, 6.218, 2.764], [13.742, 0.247, 4.703], [13.319, 1.128, 8.408], [12.454, 14.583, 14.138], [0.654, 9.474, 8.457], [12.738, 10.735, 0.126], [7.561, 4.346, 8.996], [6.687, 12.942, 13.189], [3.22, 5.215, 5.525], [7.222, 12.504, 2.014], [5.483, 1.892, 3.515], [10.858, 4.612, 2.31], [14.288, 0.907, 10.75], [3.171, 10.277, 5.778], [3.296, 10.834, 10.063], [2.914, 3.058, 10.672], [1.351, 1.0, 1.389], [5.525, 12.056, 3.775], [10.366, 10.052, 9.663]], "Te": [[7.296, 2.375, 7.245], [5.169, 7.699, 0.513], [1.163, 3.424, 2.566], [14.431, 4.432, 0.638], [3.133, 8.587, 8.732], [0.837, 11.696, 9.858], [14.367, 3.269, 7.174], [2.937, 11.717, 3.308], [7.716, 0.244, 13.859], [7.318, 11.017, 14.843], [13.233, 2.901, 4.669], [7.935, 4.277, 5.055], [4.308, 1.94, 7.792], [4.883, 1.213, 13.93], [4.922, 12.438, 8.737], [9.098, 3.711, 0.421], [2.486, 6.926, 3.67], [9.664, 5.698, 8.082], [1.856, 5.638, 7.655], [14.292, 3.535, 11.383], [8.783, 7.141, 14.122], [12.721, 1.612, 0.836], [14.969, 13.748, 13.993], [0.484, 9.858, 5.873], [10.894, 12.582, 14.89], [3.201, 2.587, 5.152], [4.022, 13.168, 13.19], [14.247, 10.711, 2.301], [11.781, 8.348, 0.004], [12.302, 11.619, 4.145], [2.887, 12.79, 6.831], [2.089, 2.337, 13.234], [2.504, 6.415, 11.82], [0.797, 6.988, 0.665], [6.517, 9.76, 4.571], [8.096, 3.41, 11.37], [14.312, 11.228, 13.026], [8.986, 6.505, 3.202], [10.306, 5.267, 11.632], [12.148, 8.583, 11.044], [5.708, 6.216, 5.446], [4.06, 0.268, 1.658], [1.908, 0.841, 9.439], [12.233, 4.503, 9.73], [11.963, 10.325, 7.515], [5.349, 3.905, 1.688], [8.76, 9.348, 12.38], [3.197, 4.839, 13.943], [5.393, 1.772, 10.796], [8.546, 8.247, 8.295], [13.838, 7.605, 9.051], [6.3, 5.954, 13.515], [11.366, 3.453, 13.732], [2.981, 9.582, 1.449], [11.492, 0.482, 11.815], [13.901, 13.99, 6.974], [8.308, 14.707, 4.948], [10.042, 12.16, 6.556], [10.286, 2.601, 4.104], [6.947, 7.705, 10.552], [5.605, 13.968, 5.544], [12.926, 6.476, 4.445], [10.732, 1.438, 8.045], [5.395, 5.741, 8.997], [0.114, 7.471, 12.981], [7.937, 14.444, 9.618], [7.491, 11.989, 10.877], [10.665, 7.965, 5.064], [11.914, 12.97, 10.37], [8.846, 10.772, 3.329], [12.065, 14.129, 2.971], [8.102, 14.966, 2.117], [1.193, 14.722, 3.88], [4.006, 10.356, 12.527]]}}, "run_times": ["melt and quench on the learned potential PET-MAD-S 1.6 (with VASP's single points, to correct its pressure), 6 runs (100 atoms): 4,336 to 9,867 s each on 4 vCPUs (AMD EPYC).", "r²SCAN+rVV10 relaxation in VASP, 6 runs (100 atoms): 749 to 1,883 s each on 16 vCPUs (AMD EPYC, Intel Xeon).", "r²SCAN response to a field in VASP, with no result, 3 runs: 76 to 161 s each on 16 vCPUs (AMD EPYC, Intel Xeon).", "r²SCAN+rVV10 elastic constants in VASP, 6 runs (100 atoms): 759 to 2,545 s each on 16 vCPUs (AMD EPYC, Intel Xeon).", "HSE06 levels in VASP, 4 runs (100 atoms): 263 to 311 s each on 16 vCPUs (AMD EPYC, Intel Xeon).", "r²SCAN optical spectrum in VASP, 4 runs (100 atoms): 589 to 1,841 s each on 16 vCPUs (AMD EPYC, Intel Xeon).", "r²SCAN response to a field in VASP (100 atoms): 5,173 s on 16 vCPUs (AMD EPYC).", "r²SCAN+rVV10 force constants in VASP (100 atoms): 1,012 s on 16 vCPUs (AMD EPYC)."]}